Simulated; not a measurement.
{"formula": "AmZnSbO", "space_group": "P4/nmm", "property": "orbital make-up of the electronic states", "method": {"name": "r²SCAN, with Löwdin's projections of the states", "program": "our DFT code", "known_error": "In our tests on 61 crystals, our DFT code and VASP agreed within 0.05 eV on a centre and 1 point on a share nine times in ten, but another choice of orbitals often changes a share by 10 to 60% of itself, and typically moves a centre by 0.1 eV, or by 0.3 for an early metal's d and 0.7 for a metal's p."}, "notes": ["Our DFT code projects the states on free atoms' orbitals, made orthogonal by Löwdin's method, and our own script averages over energy, so counts and shares are approximate.", "A shell's centre is the mean energy of the middle 80% of its filled states, over all its element's atoms, and its marks are the means around their 10% and 90% points. Its count includes its share of the bonds, so a formally empty shell has one too.", "What a shell has below the lowest energy that is counted, as in the 2s bands of N, O and F, is left out, so its count can be short.", "In our tests against measurement (in arXiv:1505.05245 and arXiv:2007.11150), r²SCAN put the d states of Zn and Cd 1.6 to 3.2 eV too high.", "Energies are from the Fermi level, and states are counted down to −12 eV, or −17 for Zn 3d and Sb 5s. A shell may have gaps between its marks, so its centre is a mean and needn't be a level. Weight in a distant band can pull a mark far out, and the centre too.", "In reality the 5f states of Am are much changed by spin–orbit coupling and by correlation, which are left out, so their figures are only a rough guide.", "Densities of states are of both spins, and are converged to about 5%, except beside narrow peaks and in dips. Those at the Fermi level are averaged over about 0.1 eV, so beside a steep edge they take in its tail.", "The rest of the states lies in shells that aren't named, such as most elements' outer s, or in no orbital, as between the atoms. Most metals' empty p shells aren't projected on, so their neighbours' counts and shares take in part of that weight.", "The d shell of Am is wide enough to take in part of the neighbours' states, so its weight in the filled states and at the Fermi level can be too high.", "These states are calculated without spin–orbit coupling, which would split Sb 5p.", "The remaining notes are on the crystal's structure and ground state.", "Nearly all the compounds of Am from which the hull is built are copies of like elements' compounds, so a missing competing phase is likelier than usual.", "A partly filled 5f shell has several states in r²SCAN, and a calculation can end in one that is up to 0.1 eV per atom above the lowest, with another gap and another ranking of the magnetic orders. In our tests, r²SCAN's volumes for metals with moments on americium ran from 4 to 15% too large. In our tests against measurement, r²SCAN bound trivalent americium too weakly, by about 0.8 eV for each Am atom, and tetravalent by 0.4. So it can make americium divalent where it really isn't.", "The ground state's moments on americium are the spins alone, without the orbital moments that spin–orbit coupling brings. In trivalent americium, the usual kind, the orbital moment cancels the spin, so americium may really have no moment.", "DFT can miss strong correlation in the 5f bands of americium, so the real states at the Fermi level may be quite different.", "r²SCAN can give a metal moments that are too large, or that the real one lacks, and can choose the wrong order."], "caution": "The crystal's structure or ground state is in some doubt; see the notes after the results.", "structure": {"origin_choice": 2, "cell": {"a": 4.092, "c": 9.951}, "sites": [["Am", "2c", 0.25, 0.25, 0.3857], ["Zn", "2a", 0.75, 0.25, 0], ["Sb", "2c", 0.25, 0.25, 0.8219], ["O", "2b", 0.75, 0.25, 0.5]], "relaxed_in": "r²SCAN", "starting_structure": "a guess, made by putting other elements into another crystal's structure, with its cell estimated from like compounds, by learned potentials and a fit to DFT's volumes"}, "values": {"filled_shells": {"Am 6d": {"electrons_per_atom": 1.4, "centre_eV": -4.45, "lower_mark_eV": -8.4, "upper_mark_eV": -1.3}, "Am 5f": {"electrons_per_atom": 6.4, "centre_eV": -0.85, "lower_mark_eV": -2.1, "upper_mark_eV": -0.3}, "Zn 3d": {"electrons_per_atom": 10.0, "centre_eV": -7.68, "lower_mark_eV": -8.0, "upper_mark_eV": -7.4}, "Sb 5s": {"electrons_per_atom": 1.7, "centre_eV": -9.4, "lower_mark_eV": -10.8, "upper_mark_eV": -4.8}, "Sb 5p": {"electrons_per_atom": 4.1, "centre_eV": -2.7, "lower_mark_eV": -5.6, "upper_mark_eV": -0.8}, "O 2p": {"electrons_per_atom": 4.7, "centre_eV": -4.38, "lower_mark_eV": -5.3, "upper_mark_eV": -3.1}}, "states_at_the_fermi_level_per_eV_per_atom": 0.6, "mean_states_per_eV_per_atom_in_ranges_from_the_fermi_level": {"−1.5 to 0 eV": 1.2, "−0.3 to 0 eV": 0.53, "0 to 0.3 eV": 0.7, "0 to 1.5 eV": 0.19}, "shares_at_the_fermi_level_percent": {"Am 5f": 66, "Sb 5p": 19, "O 2p": 7, "Am 6d": 4, "Zn 3d": 1, "the rest": 3}, "states_at_the_fermi_level_per_eV_per_atom_of_its_element": {"Am 6d": 0.092, "Am 5f": 1.57, "Zn 3d": 0.012, "Sb 5s": 0.011, "Sb 5p": 0.45, "O 2p": 0.17}}, "ground_state": {"method": "r²SCAN", "program": "our DFT code", "energy_above_hull_meV_per_atom": 0, "magnetic_order": "ferromagnetic"}, "notes_on_the_results": {"notes": ["Within 1.5 eV of the Fermi level the density of states, per eV and atom and averaged over about 0.1 eV, is highest (1.99) at −0.85 eV. It stays above half of that from −1.28 to −0.33 eV. Unaveraged, it is under 0.002, as in a gap or a very light band, from about +0.58 to +1.03 eV.", "The remaining notes are on the crystal's structure and ground state.", "Spin–orbit coupling takes the ground state's density of states at the Fermi level from 0.60 to 0.85 per eV per atom. So large a change may come from a sharp peak, and is then unreliable."]}, "run_times": {"this_property": ["Our DFT code, r²SCAN single point with density of states, 2 runs (8 atoms, 1,792-point k-mesh for the density of states, spin-polarised): 49 s (324 k-points) and 78 s (1,014 k-points) on 16 vCPUs (Intel Xeon)."]}}